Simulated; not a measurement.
{"material": "amorphous Tb₀.₈Si₀.₂O₁.₆ on GaN", "family": "amorphous insulators on GaN and silicon carbide", "design": {"channel": "GaN", "host": "Tb", "guest": "Si", "share": 0.2, "nitrogen": 0}, "what": "one periodic stack of amorphous Tb₀.₈Si₀.₂O₁.₆ and GaN(0001), with two interfaces", "formula": "Ga120Tb32H18N120O73Si8", "method": "Quenched from the melt with the learned potential PET-MAD, and partly relaxed in r²SCAN (our DFT code) with the channel's inner planes held. The barriers use this stack's line-up, HSE06 edges for the channel, and dielectric-dependent PBE0 edges for the vibrating glass. The channel is two mirrored halves, whose backs are capped with hydrogen and face each other across a gap.", "check_against_measurements": {"summary": "Barriers for holes were compared with 18 photoemission values from three groups, mostly of simple oxides on GaN. A change of insulator within one group's values was 0.63 eV off, against 1.03 eV for predicting no change, but among the metal oxides alone it was hardly better than predicting no change. Barriers for electrons failed the same check (1.6 eV off, no better than no change), and oxynitrides, the interface's own dipole and the other properties are unchecked.", "properties": {"barrier for holes": {"bar": "missed, with an error in a change of 0.63 eV, where 0.5 was allowed and predicting no change gives 1.03", "least_change_taken_as_resolved": "0.65 eV"}}, "failed": {"barrier for electrons": "an error in a change of 1.63 eV, against a bar of 0.50 and 1.60 for predicting no change"}}, "known_limit": "Against 12 measured cases on GaN and SiC, ten of this method's conduction edges were within about 0.8 eV, as often high as low. MgO's was about 3 eV too low, and that of an oxide of Al and Ti 1.5 eV too high. So a change in the barrier for electrons between insulators was no better than predicting none. Where our DFT code holds a lanthanide's 4f shell in the core, it uses pslibrary's PAW files with an added f projector. That projector was set by agreement with VASP, so a repeat in VASP isn't wholly independent.", "caveats": ["The learned potential treated Tb as Y. DFT has Tb with its 4f shell in the core, so the edges leave out any 4f levels.", "By our own rule, a cell is partly crystallised if its cations' strongest Bragg peak is over half a perfect crystal's. Glassy ones have 0.15 to 0.4 of it, and some lie between.", "The hybrid's gaps of these glasses can miss those of real films by about 2 eV either way. Silica's is 9.9 eV against a measured 8.9 (Afanas'ev and Stesmans, 2000), and MgO's barriers on GaN are 2.3 eV for holes and 0.1 for electrons, against a measured 1.2 and 2.8 (Supardan and colleagues, 2019)."], "quench_ps": 13.8, "partly_crystallised": false, "strongest_bragg_peak_of_the_cations": 0.387, "barriers_ev": {"electrons": 2.255, "holes": 0.631}, "r2scan_gap_at_one_k_point_ev": 2.357, "largest_force_left_ev_angstrom": 0.237, "structure_from_learned_potential": {"lattice_angstrom": [[9.567, 5.524, 0.0], [-9.567, 5.524, 0.0], [0.0, 0.0, 45.568]], "sites_fractional": [["Ga", 0.9984, 0.501, 0.6159], ["Ga", 0.1656, 0.8356, 0.6119], ["Ga", 0.9956, 0.0018, 0.6171], ["Ga", 0.1629, 0.3305, 0.619], ["Ga", 0.3328, 0.6676, 0.616], ["Ga", 0.3253, 0.1621, 0.6181], ["Ga", 0.4965, 0.4983, 0.6183], ["Ga", 0.6598, 0.8292, 0.6142], ["Ga", 0.4982, 0.0001, 0.6127], ["Ga", 0.6639, 0.3347, 0.6109], ["Ga", 0.8333, 0.665, 0.6155], ["Ga", 0.8305, 0.1675, 0.6139], ["N", 0.1661, 0.6655, 0.6012], ["N", 0.3331, 0.003, 0.6009], ["N", 0.1634, 0.1671, 0.6024], ["N", 0.3303, 0.4996, 0.6038], ["N", 0.4936, 0.8317, 0.6006], ["N", 0.4925, 0.3312, 0.6022], ["N", 0.6637, 0.662, 0.6018], ["N", 0.8278, 0.9989, 0.602], ["N", 0.6652, 0.1664, 0.5996], ["N", 0.8347, 0.5, 0.6008], ["N", 0.9971, 0.8356, 0.6016], ["N", 0.9992, 0.3346, 0.6027], ["Ga", 0.1669, 0.666, 0.5584], ["Ga", 0.3337, 0.0016, 0.5582], ["Ga", 0.1665, 0.167, 0.5596], ["Ga", 0.333, 0.4995, 0.5599], ["Ga", 0.4988, 0.8326, 0.558], ["Ga", 0.4973, 0.333, 0.559], ["Ga", 0.6658, 0.665, 0.559], ["Ga", 0.8331, 0.9997, 0.5588], ["Ga", 0.667, 0.1664, 0.5574], ["Ga", 0.8346, 0.5009, 0.5581], ["Ga", 0.9989, 0.8339, 0.5586], ["Ga", 0.0008, 0.334, 0.5592], ["N", 0.0, 0.5, 0.5447], ["N", 0.1667, 0.8333, 0.5447], ["N", 0.0, 0.0, 0.5447], ["N", 0.1667, 0.3333, 0.5447], ["N", 0.3333, 0.6667, 0.5447], ["N", 0.3333, 0.1667, 0.5447], ["N", 0.5, 0.5, 0.5447], ["N", 0.6667, 0.8333, 0.5447], ["N", 0.5, 0.0, 0.5447], ["N", 0.6667, 0.3333, 0.5447], ["N", 0.8333, 0.6667, 0.5447], ["N", 0.8333, 0.1667, 0.5447], ["Ga", 0.0, 0.5, 0.5017], ["Ga", 0.1667, 0.8333, 0.5017], ["Ga", 0.0, 0.0, 0.5017], ["Ga", 0.1667, 0.3333, 0.5017], ["Ga", 0.3333, 0.6667, 0.5017], ["Ga", 0.3333, 0.1667, 0.5017], ["Ga", 0.5, 0.5, 0.5017], ["Ga", 0.6667, 0.8333, 0.5017], ["Ga", 0.5, 0.0, 0.5017], ["Ga", 0.6667, 0.3333, 0.5017], ["Ga", 0.8333, 0.6667, 0.5017], ["Ga", 0.8333, 0.1667, 0.5017], ["N", 0.1667, 0.6667, 0.4877], ["N", 0.3333, 1.0, 0.4877], ["N", 0.1667, 0.1667, 0.4877], ["N", 0.3333, 0.5, 0.4877], ["N", 0.5, 0.8333, 0.4877], ["N", 0.5, 0.3333, 0.4877], ["N", 0.6667, 0.6667, 0.4877], ["N", 0.8333, 1.0, 0.4877], ["N", 0.6667, 0.1667, 0.4877], ["N", 0.8333, 0.5, 0.4877], ["N", 0.0, 0.8333, 0.4877], ["N", 1.0, 0.3333, 0.4877], ["Ga", 0.1667, 0.6667, 0.4447], ["Ga", 0.3333, 1.0, 0.4447], ["Ga", 0.1667, 0.1667, 0.4447], ["Ga", 0.3333, 0.5, 0.4447], ["Ga", 0.5, 0.8333, 0.4447], ["Ga", 0.5, 0.3333, 0.4447], ["Ga", 0.6667, 0.6667, 0.4447], ["Ga", 0.8333, 1.0, 0.4447], ["Ga", 0.6667, 0.1667, 0.4447], ["Ga", 0.8333, 0.5, 0.4447], ["Ga", 0.0, 0.8333, 0.4447], ["Ga", 1.0, 0.3333, 0.4447], ["N", 0.0, 0.5, 0.4307], ["N", 0.1667, 0.8333, 0.4307], ["N", 0.0, 0.0, 0.4307], ["N", 0.1667, 0.3333, 0.4307], ["N", 0.3333, 0.6667, 0.4307], ["N", 0.3333, 0.1667, 0.4307], ["N", 0.5, 0.5, 0.4307], ["N", 0.6667, 0.8333, 0.4307], ["N", 0.5, 0.0, 0.4307], ["N", 0.6667, 0.3333, 0.4307], ["N", 0.8333, 0.6667, 0.4307], ["N", 0.8333, 0.1667, 0.4307], ["Ga", 0.0, 0.5, 0.3877], ["Ga", 0.1667, 0.8333, 0.3877], ["Ga", 0.0, 0.0, 0.3877], ["Ga", 0.1667, 0.3333, 0.3877], ["Ga", 0.3333, 0.6667, 0.3877], ["Ga", 0.3333, 0.1667, 0.3877], ["Ga", 0.5, 0.5, 0.3877], ["Ga", 0.6667, 0.8333, 0.3877], ["Ga", 0.5, 0.0, 0.3877], ["Ga", 0.6667, 0.3333, 0.3877], ["Ga", 0.8333, 0.6667, 0.3877], ["Ga", 0.8333, 0.1667, 0.3877], ["N", 0.1667, 0.6667, 0.3737], ["N", 0.3333, 1.0, 0.3737], ["N", 0.1667, 0.1667, 0.3737], ["N", 0.3333, 0.5, 0.3737], ["N", 0.5, 0.8333, 0.3737], ["N", 0.5, 0.3333, 0.3737], ["N", 0.6667, 0.6667, 0.3737], ["N", 0.8333, 1.0, 0.3737], ["N", 0.6667, 0.1667, 0.3737], ["N", 0.8333, 0.5, 0.3737], ["N", 0.0, 0.8333, 0.3737], ["N", 1.0, 0.3333, 0.3737], ["H", 0.3333, 1.0, 0.3513], ["H", 0.1667, 0.1667, 0.3513], ["H", 0.3333, 0.5, 0.3513], ["H", 0.5, 0.8333, 0.3513], ["H", 0.6667, 0.6667, 0.3513], ["H", 0.6667, 0.1667, 0.3513], ["H", 0.8333, 0.5, 0.3513], ["H", 0.0, 0.8333, 0.3513], ["H", 1.0, 0.3333, 0.3513], ["Ga", 0.003, 0.4979, 0.9947], ["Ga", 0.173, 0.8354, 0.0013], ["Ga", 0.003, 0.0022, 0.0035], ["Ga", 0.1686, 0.3325, 0.0014], ["Ga", 0.3432, 0.6784, 0.9988], ["Ga", 0.337, 0.1677, 0.0003], ["Ga", 0.5071, 0.5022, 0.0001], ["Ga", 0.6698, 0.8328, 0.9963], ["Ga", 0.5025, 0.0014, 0.0054], ["Ga", 0.6708, 0.3319, 0.0017], ["Ga", 0.8351, 0.6636, 0.002], ["Ga", 0.8392, 0.1666, 0.9994], ["N", 0.1684, 0.6654, 0.0127], ["N", 0.3339, 0.0015, 0.0166], ["N", 0.172, 0.1688, 0.0152], ["N", 0.3379, 0.5031, 0.0121], ["N", 0.5084, 0.8359, 0.015], ["N", 0.5028, 0.3335, 0.0145], ["N", 0.6711, 0.6703, 0.0142], ["N", 0.8328, 0.9978, 0.0142], ["N", 0.6748, 0.1683, 0.0145], ["N", 0.8412, 0.5, 0.0142], ["N", 0.0025, 0.8327, 0.0136], ["N", 0.0027, 0.3351, 0.0137], ["Ga", 0.1662, 0.6651, 0.0559], ["Ga", 0.3326, 0.0003, 0.0583], ["Ga", 0.1681, 0.1675, 0.0577], ["Ga", 0.3342, 0.5009, 0.0562], ["Ga", 0.5014, 0.8324, 0.0573], ["Ga", 0.5002, 0.3334, 0.0571], ["Ga", 0.6671, 0.668, 0.0568], ["Ga", 0.8315, 0.9992, 0.0568], ["Ga", 0.669, 0.1678, 0.0575], ["Ga", 0.8357, 0.5, 0.0568], ["Ga", 0.0004, 0.8329, 0.0573], ["Ga", 0.9998, 0.3343, 0.0564], ["N", 0.0, 0.5, 0.071], ["N", 0.1667, 0.8333, 0.071], ["N", 0.0, 0.0, 0.071], ["N", 0.1667, 0.3333, 0.071], ["N", 0.3333, 0.6667, 0.071], ["N", 0.3333, 0.1667, 0.071], ["N", 0.5, 0.5, 0.071], ["N", 0.6667, 0.8333, 0.071], ["N", 0.5, 0.0, 0.071], ["N", 0.6667, 0.3333, 0.071], ["N", 0.8333, 0.6667, 0.071], ["N", 0.8333, 0.1667, 0.071], ["Ga", 0.0, 0.5, 0.114], ["Ga", 0.1667, 0.8333, 0.114], ["Ga", 0.0, 0.0, 0.114], ["Ga", 0.1667, 0.3333, 0.114], ["Ga", 0.3333, 0.6667, 0.114], ["Ga", 0.3333, 0.1667, 0.114], ["Ga", 0.5, 0.5, 0.114], ["Ga", 0.6667, 0.8333, 0.114], ["Ga", 0.5, 0.0, 0.114], ["Ga", 0.6667, 0.3333, 0.114], ["Ga", 0.8333, 0.6667, 0.114], ["Ga", 0.8333, 0.1667, 0.114], ["N", 0.1667, 0.6667, 0.128], ["N", 0.3333, 1.0, 0.128], ["N", 0.1667, 0.1667, 0.128], ["N", 0.3333, 0.5, 0.128], ["N", 0.5, 0.8333, 0.128], ["N", 0.5, 0.3333, 0.128], ["N", 0.6667, 0.6667, 0.128], ["N", 0.8333, 1.0, 0.128], ["N", 0.6667, 0.1667, 0.128], ["N", 0.8333, 0.5, 0.128], ["N", 0.0, 0.8333, 0.128], ["N", 1.0, 0.3333, 0.128], ["Ga", 0.1667, 0.6667, 0.171], ["Ga", 0.3333, 1.0, 0.171], ["Ga", 0.1667, 0.1667, 0.171], ["Ga", 0.3333, 0.5, 0.171], ["Ga", 0.5, 0.8333, 0.171], ["Ga", 0.5, 0.3333, 0.171], ["Ga", 0.6667, 0.6667, 0.171], ["Ga", 0.8333, 1.0, 0.171], ["Ga", 0.6667, 0.1667, 0.171], ["Ga", 0.8333, 0.5, 0.171], ["Ga", 0.0, 0.8333, 0.171], ["Ga", 1.0, 0.3333, 0.171], ["N", 0.0, 0.5, 0.185], ["N", 0.1667, 0.8333, 0.185], ["N", 0.0, 0.0, 0.185], ["N", 0.1667, 0.3333, 0.185], ["N", 0.3333, 0.6667, 0.185], ["N", 0.3333, 0.1667, 0.185], ["N", 0.5, 0.5, 0.185], ["N", 0.6667, 0.8333, 0.185], ["N", 0.5, 0.0, 0.185], ["N", 0.6667, 0.3333, 0.185], ["N", 0.8333, 0.6667, 0.185], ["N", 0.8333, 0.1667, 0.185], ["Ga", 0.0, 0.5, 0.228], ["Ga", 0.1667, 0.8333, 0.228], ["Ga", 0.0, 0.0, 0.228], ["Ga", 0.1667, 0.3333, 0.228], ["Ga", 0.3333, 0.6667, 0.228], ["Ga", 0.3333, 0.1667, 0.228], ["Ga", 0.5, 0.5, 0.228], ["Ga", 0.6667, 0.8333, 0.228], ["Ga", 0.5, 0.0, 0.228], ["Ga", 0.6667, 0.3333, 0.228], ["Ga", 0.8333, 0.6667, 0.228], ["Ga", 0.8333, 0.1667, 0.228], ["N", 0.1667, 0.6667, 0.242], ["N", 0.3333, 1.0, 0.242], ["N", 0.1667, 0.1667, 0.242], ["N", 0.3333, 0.5, 0.242], ["N", 0.5, 0.8333, 0.242], ["N", 0.5, 0.3333, 0.242], ["N", 0.6667, 0.6667, 0.242], ["N", 0.8333, 1.0, 0.242], ["N", 0.6667, 0.1667, 0.242], ["N", 0.8333, 0.5, 0.242], ["N", 0.0, 0.8333, 0.242], ["N", 1.0, 0.3333, 0.242], ["H", 0.3333, 1.0, 0.2644], ["H", 0.1667, 0.1667, 0.2644], ["H", 0.3333, 0.5, 0.2644], ["H", 0.5, 0.8333, 0.2644], ["H", 0.6667, 0.6667, 0.2644], ["H", 0.6667, 0.1667, 0.2644], ["H", 0.8333, 0.5, 0.2644], ["H", 0.0, 0.8333, 0.2644], ["H", 1.0, 0.3333, 0.2644], ["Tb", 0.6888, 0.3238, 0.8066], ["Tb", 0.9055, 0.7186, 0.8674], ["O", 0.81, 0.1843, 0.656], ["O", 0.1773, 0.8268, 0.6525], ["Tb", 0.6115, 0.6666, 0.9149], ["O", 0.657, 0.3085, 0.6513], ["O", 0.2659, 0.1644, 0.7908], ["O", 0.967, 0.2676, 0.8689], ["Tb", 0.5668, 0.9338, 0.9311], ["Tb", 0.5294, 0.8615, 0.6884], ["Tb", 0.6008, 0.3966, 0.8715], ["O", 0.0664, 0.7613, 0.7851], ["Tb", 0.6198, 0.1242, 0.7449], ["Si", 0.6425, 0.0923, 0.8643], ["Tb", 0.2352, 0.8212, 0.7441], ["O", 0.4563, 0.8961, 0.7324], ["O", 0.7377, 0.9316, 0.7036], ["O", 0.8605, 0.5026, 0.8739], ["Tb", 0.8422, 0.8924, 0.7409], ["O", 0.9785, 0.0295, 0.7752], ["O", 0.381, 0.3415, 0.7192], ["O", 0.3669, 0.7068, 0.9593], ["O", 0.2631, 0.4247, 0.8473], ["O", 0.1671, 0.8732, 0.8353], ["Tb", 0.8924, 0.5782, 0.6973], ["O", 0.6647, 0.6191, 0.8656], ["O", 0.1451, 0.529, 0.8944], ["O", 0.0989, 0.1016, 0.8545], ["O", 0.025, 0.5432, 0.6572], ["O", 0.3828, 0.9894, 0.9172], ["O", 0.0906, 0.8485, 0.8962], ["O", 0.1708, 0.6396, 0.8287], ["Tb", 0.3011, 0.4639, 0.692], ["O", 0.1466, 0.3269, 0.6591], ["O", 0.7032, 0.0985, 0.8972], ["O", 0.8407, 0.1835, 0.7464], ["O", 0.9045, 0.7737, 0.7075], ["O", 0.0106, 0.022, 0.9626], ["O", 0.0223, 0.4884, 0.9546], ["Tb", 0.5254, 0.9047, 0.815], ["O", 0.9275, 0.5508, 0.7493], ["Tb", 0.8403, 0.1136, 0.7914], ["Si", 0.9006, 0.6327, 0.7762], ["Tb", 0.0604, 0.41, 0.8327], ["O", 0.1176, 0.3361, 0.7194], ["O", 0.5193, 0.7838, 0.8976], ["O", 0.0285, 0.0526, 0.7154], ["Tb", 0.5812, 0.4705, 0.7467], ["O", 0.6603, 0.2406, 0.854], ["O", 0.3394, 0.1462, 0.9601], ["Tb", 0.9893, 0.8429, 0.9358], ["Tb", 0.0799, 0.9965, 0.8133], ["O", 0.8356, 0.5615, 0.8073], ["O", 0.8315, 0.6495, 0.6551], ["Tb", 0.453, 0.7034, 0.7571], ["O", 0.1399, 0.7093, 0.701], ["O", 0.4754, 0.9764, 0.8581], ["O", 0.2412, 0.01, 0.7271], ["Tb", 0.488, 0.3011, 0.6826], ["Tb", 0.227, 0.5238, 0.9373], ["Si", 0.0093, 0.1591, 0.9485], ["Tb", 0.6932, 0.6943, 0.6807], ["O", 0.3248, 0.8494, 0.7922], ["O", 0.487, 0.7016, 0.8282], ["O", 0.3116, 0.1392, 0.6584], ["O", 0.1921, 0.8738, 0.9607], ["O", 0.895, 0.3355, 0.8004], ["O", 0.987, 0.0112, 0.6569], ["Tb", 0.2208, 0.2881, 0.8848], ["O", 0.2328, 0.617, 0.752], ["O", 0.6785, 0.4964, 0.9153], ["O", 0.666, 0.8327, 0.9559], ["O", 0.6089, 0.7893, 0.6523], ["O", 0.479, 0.5383, 0.7779], ["O", 0.4829, 0.4791, 0.6594], ["Tb", 0.9611, 0.1611, 0.6879], ["O", 0.6878, 0.3558, 0.9618], ["O", 0.4985, 0.6578, 0.7124], ["O", 0.3073, 0.6754, 0.6603], ["O", 0.1488, 0.3047, 0.9602], ["Si", 0.662, 0.174, 0.6645], ["O", 0.8687, 0.8515, 0.8343], ["Tb", 0.3554, 0.6347, 0.8686], ["O", 0.5541, 0.5109, 0.9607], ["Si", 0.1669, 0.6872, 0.667], ["O", 0.029, 0.1495, 0.9139], ["O", 0.555, 0.4147, 0.8238], ["O", 0.8672, 0.1579, 0.9588], ["Si", 0.3453, 0.0088, 0.9503], ["O", 0.7916, 0.6847, 0.7654], ["Tb", 0.1922, 0.1744, 0.7463], ["Tb", 0.9203, 0.389, 0.9013], ["O", 0.1324, 0.3381, 0.7907], ["O", 0.7265, 0.0369, 0.8423], ["Tb", 0.3412, 0.3693, 0.8088], ["O", 0.6718, 0.4959, 0.7038], ["O", 0.6271, 0.184, 0.6982], ["O", 0.3766, 0.4986, 0.9049], ["O", 0.5357, 0.021, 0.6535], ["Si", 0.6853, 0.4907, 0.9501], ["Tb", 0.0417, 0.4104, 0.7567], ["Tb", 0.8872, 0.0275, 0.8736], ["O", 0.6612, 0.872, 0.7784], ["Si", 0.1829, 0.7717, 0.8118], ["O", 0.8286, 0.6429, 0.9602], ["Tb", 0.6607, 0.6648, 0.8176], ["Tb", 0.113, 0.953, 0.6859], ["O", 0.6095, 0.3068, 0.761], ["Tb", 0.2904, 0.0018, 0.8759], ["O", 0.481, 0.011, 0.966], ["O", 0.839, 0.8337, 0.9028], ["O", 0.3784, 0.2269, 0.8792], ["O", 0.6305, 0.105, 0.7922]]}, "structure_after_r2scan": {"lattice_angstrom": [[9.567, 5.524, 0.0], [-9.567, 5.524, 0.0], [0.0, 0.0, 45.568]], "sites_fractional": [["Ga", 0.9968, 0.4999, 0.6162], ["Ga", 0.1638, 0.8344, 0.6123], ["Ga", 0.9932, 0.0017, 0.6173], ["Ga", 0.1612, 0.3291, 0.6183], ["Ga", 0.3304, 0.6664, 0.6163], ["Ga", 0.3229, 0.1608, 0.6179], ["Ga", 0.4942, 0.4955, 0.6185], ["Ga", 0.6585, 0.8288, 0.6148], ["Ga", 0.4965, 0.9993, 0.6126], ["Ga", 0.6612, 0.334, 0.6114], ["Ga", 0.8318, 0.6638, 0.6159], ["Ga", 0.8284, 0.1674, 0.6139], ["N", 0.164, 0.6644, 0.6012], ["N", 0.331, 0.0012, 0.6009], ["N", 0.1613, 0.1656, 0.602], ["N", 0.3294, 0.4994, 0.6036], ["N", 0.492, 0.8306, 0.6008], ["N", 0.4903, 0.3298, 0.6019], ["N", 0.662, 0.6612, 0.6021], ["N", 0.8255, 0.9986, 0.6018], ["N", 0.6632, 0.1663, 0.5994], ["N", 0.8326, 0.4985, 0.6009], ["N", 0.9957, 0.8349, 0.6018], ["N", 0.9972, 0.334, 0.6024], ["Ga", 0.1668, 0.6659, 0.5586], ["Ga", 0.3333, 0.0014, 0.5583], ["Ga", 0.1661, 0.1667, 0.5596], ["Ga", 0.3329, 0.4996, 0.56], ["Ga", 0.4987, 0.8324, 0.5583], ["Ga", 0.497, 0.3329, 0.5591], ["Ga", 0.6656, 0.6649, 0.5594], ["Ga", 0.8327, 0.9996, 0.559], ["Ga", 0.6667, 0.1665, 0.5575], ["Ga", 0.8343, 0.5007, 0.5584], ["Ga", 0.9986, 0.834, 0.559], ["Ga", 0.0006, 0.334, 0.5593], ["N", 0.0, 0.5, 0.5447], ["N", 0.1667, 0.8333, 0.5447], ["N", 0.0, 0.0, 0.5447], ["N", 0.1667, 0.3333, 0.5447], ["N", 0.3333, 0.6667, 0.5447], ["N", 0.3333, 0.1667, 0.5447], ["N", 0.5, 0.5, 0.5447], ["N", 0.6667, 0.8333, 0.5447], ["N", 0.5, 0.0, 0.5447], ["N", 0.6667, 0.3333, 0.5447], ["N", 0.8333, 0.6667, 0.5447], ["N", 0.8333, 0.1667, 0.5447], ["Ga", 0.0, 0.5, 0.5017], ["Ga", 0.1667, 0.8333, 0.5017], ["Ga", 0.0, 0.0, 0.5017], ["Ga", 0.1667, 0.3333, 0.5017], ["Ga", 0.3333, 0.6667, 0.5017], ["Ga", 0.3333, 0.1667, 0.5017], ["Ga", 0.5, 0.5, 0.5017], ["Ga", 0.6667, 0.8333, 0.5017], ["Ga", 0.5, 0.0, 0.5017], ["Ga", 0.6667, 0.3333, 0.5017], ["Ga", 0.8333, 0.6667, 0.5017], ["Ga", 0.8333, 0.1667, 0.5017], ["N", 0.1667, 0.6667, 0.4877], ["N", 0.3333, 1.0, 0.4877], ["N", 0.1667, 0.1667, 0.4877], ["N", 0.3333, 0.5, 0.4877], ["N", 0.5, 0.8333, 0.4877], ["N", 0.5, 0.3333, 0.4877], ["N", 0.6667, 0.6667, 0.4877], ["N", 0.8333, 1.0, 0.4877], ["N", 0.6667, 0.1667, 0.4877], ["N", 0.8333, 0.5, 0.4877], ["N", 0.0, 0.8333, 0.4877], ["N", 1.0, 0.3333, 0.4877], ["Ga", 0.1667, 0.6667, 0.4447], ["Ga", 0.3333, 1.0, 0.4447], ["Ga", 0.1667, 0.1667, 0.4447], ["Ga", 0.3333, 0.5, 0.4447], ["Ga", 0.5, 0.8333, 0.4447], ["Ga", 0.5, 0.3333, 0.4447], ["Ga", 0.6667, 0.6667, 0.4447], ["Ga", 0.8333, 1.0, 0.4447], ["Ga", 0.6667, 0.1667, 0.4447], ["Ga", 0.8333, 0.5, 0.4447], ["Ga", 0.0, 0.8333, 0.4447], ["Ga", 1.0, 0.3333, 0.4447], ["N", 0.0, 0.5, 0.4307], ["N", 0.1667, 0.8333, 0.4307], ["N", 0.0, 0.0, 0.4307], ["N", 0.1667, 0.3333, 0.4307], ["N", 0.3333, 0.6667, 0.4307], ["N", 0.3333, 0.1667, 0.4307], ["N", 0.5, 0.5, 0.4307], ["N", 0.6667, 0.8333, 0.4307], ["N", 0.5, 0.0, 0.4307], ["N", 0.6667, 0.3333, 0.4307], ["N", 0.8333, 0.6667, 0.4307], ["N", 0.8333, 0.1667, 0.4307], ["Ga", 0.0, 0.5, 0.3877], ["Ga", 0.1667, 0.8333, 0.3877], ["Ga", 0.0, 0.0, 0.3877], ["Ga", 0.1667, 0.3333, 0.3877], ["Ga", 0.3333, 0.6667, 0.3877], ["Ga", 0.3333, 0.1667, 0.3877], ["Ga", 0.5, 0.5, 0.3877], ["Ga", 0.6667, 0.8333, 0.3877], ["Ga", 0.5, 0.0, 0.3877], ["Ga", 0.6667, 0.3333, 0.3877], ["Ga", 0.8333, 0.6667, 0.3877], ["Ga", 0.8333, 0.1667, 0.3877], ["N", 0.1667, 0.6667, 0.3737], ["N", 0.3333, 1.0, 0.3737], ["N", 0.1667, 0.1667, 0.3737], ["N", 0.3333, 0.5, 0.3737], ["N", 0.5, 0.8333, 0.3737], ["N", 0.5, 0.3333, 0.3737], ["N", 0.6667, 0.6667, 0.3737], ["N", 0.8333, 1.0, 0.3737], ["N", 0.6667, 0.1667, 0.3737], ["N", 0.8333, 0.5, 0.3737], ["N", 0.0, 0.8333, 0.3737], ["N", 1.0, 0.3333, 0.3737], ["H", 0.3333, 1.0, 0.3513], ["H", 0.1667, 0.1667, 0.3513], ["H", 0.3333, 0.5, 0.3513], ["H", 0.5, 0.8333, 0.3513], ["H", 0.6667, 0.6667, 0.3513], ["H", 0.6667, 0.1667, 0.3513], ["H", 0.8333, 0.5, 0.3513], ["H", 0.0, 0.8333, 0.3513], ["H", 1.0, 0.3333, 0.3513], ["Ga", 0.0062, 0.499, 0.9949], ["Ga", 0.1732, 0.8368, 0.0011], ["Ga", 0.0035, 0.0026, 0.0045], ["Ga", 0.1692, 0.3319, 0.0008], ["Ga", 0.3441, 0.6793, 0.9988], ["Ga", 0.3377, 0.1686, 0.0006], ["Ga", 0.5095, 0.5021, 0.999], ["Ga", 0.6716, 0.8338, 0.9966], ["Ga", 0.5021, 0.0018, 0.0056], ["Ga", 0.6731, 0.3324, 0.0015], ["Ga", 0.8361, 0.6636, 0.0014], ["Ga", 0.8403, 0.1673, 0.9992], ["N", 0.1699, 0.6672, 0.0126], ["N", 0.3339, 0.0023, 0.0168], ["N", 0.1733, 0.1701, 0.0154], ["N", 0.3395, 0.5029, 0.0113], ["N", 0.5094, 0.8366, 0.015], ["N", 0.5052, 0.3347, 0.0142], ["N", 0.6718, 0.6694, 0.0138], ["N", 0.8335, 0.9992, 0.0145], ["N", 0.6757, 0.1686, 0.0144], ["N", 0.843, 0.5008, 0.014], ["N", 0.0025, 0.8323, 0.0138], ["N", 0.0044, 0.3353, 0.0136], ["Ga", 0.1663, 0.6655, 0.0559], ["Ga", 0.3324, 0.0003, 0.0583], ["Ga", 0.1685, 0.1681, 0.0578], ["Ga", 0.3345, 0.5007, 0.0559], ["Ga", 0.5015, 0.8326, 0.0572], ["Ga", 0.5005, 0.3337, 0.0569], ["Ga", 0.6672, 0.6679, 0.0565], ["Ga", 0.8313, 0.9994, 0.0569], ["Ga", 0.6692, 0.1679, 0.0574], ["Ga", 0.836, 0.5003, 0.0566], ["Ga", 0.0002, 0.8324, 0.0573], ["Ga", 0.0001, 0.3343, 0.0563], ["N", 0.0, 0.5, 0.071], ["N", 0.1667, 0.8333, 0.071], ["N", 0.0, 0.0, 0.071], ["N", 0.1667, 0.3333, 0.071], ["N", 0.3333, 0.6667, 0.071], ["N", 0.3333, 0.1667, 0.071], ["N", 0.5, 0.5, 0.071], ["N", 0.6667, 0.8333, 0.071], ["N", 0.5, 0.0, 0.071], ["N", 0.6667, 0.3333, 0.071], ["N", 0.8333, 0.6667, 0.071], ["N", 0.8333, 0.1667, 0.071], ["Ga", 0.0, 0.5, 0.114], ["Ga", 0.1667, 0.8333, 0.114], ["Ga", 0.0, 0.0, 0.114], ["Ga", 0.1667, 0.3333, 0.114], ["Ga", 0.3333, 0.6667, 0.114], ["Ga", 0.3333, 0.1667, 0.114], ["Ga", 0.5, 0.5, 0.114], ["Ga", 0.6667, 0.8333, 0.114], ["Ga", 0.5, 0.0, 0.114], ["Ga", 0.6667, 0.3333, 0.114], ["Ga", 0.8333, 0.6667, 0.114], ["Ga", 0.8333, 0.1667, 0.114], ["N", 0.1667, 0.6667, 0.128], ["N", 0.3333, 1.0, 0.128], ["N", 0.1667, 0.1667, 0.128], ["N", 0.3333, 0.5, 0.128], ["N", 0.5, 0.8333, 0.128], ["N", 0.5, 0.3333, 0.128], ["N", 0.6667, 0.6667, 0.128], ["N", 0.8333, 1.0, 0.128], ["N", 0.6667, 0.1667, 0.128], ["N", 0.8333, 0.5, 0.128], ["N", 0.0, 0.8333, 0.128], ["N", 1.0, 0.3333, 0.128], ["Ga", 0.1667, 0.6667, 0.171], ["Ga", 0.3333, 1.0, 0.171], ["Ga", 0.1667, 0.1667, 0.171], ["Ga", 0.3333, 0.5, 0.171], ["Ga", 0.5, 0.8333, 0.171], ["Ga", 0.5, 0.3333, 0.171], ["Ga", 0.6667, 0.6667, 0.171], ["Ga", 0.8333, 1.0, 0.171], ["Ga", 0.6667, 0.1667, 0.171], ["Ga", 0.8333, 0.5, 0.171], ["Ga", 0.0, 0.8333, 0.171], ["Ga", 1.0, 0.3333, 0.171], ["N", 0.0, 0.5, 0.185], ["N", 0.1667, 0.8333, 0.185], ["N", 0.0, 0.0, 0.185], ["N", 0.1667, 0.3333, 0.185], ["N", 0.3333, 0.6667, 0.185], ["N", 0.3333, 0.1667, 0.185], ["N", 0.5, 0.5, 0.185], ["N", 0.6667, 0.8333, 0.185], ["N", 0.5, 0.0, 0.185], ["N", 0.6667, 0.3333, 0.185], ["N", 0.8333, 0.6667, 0.185], ["N", 0.8333, 0.1667, 0.185], ["Ga", 0.0, 0.5, 0.228], ["Ga", 0.1667, 0.8333, 0.228], ["Ga", 0.0, 0.0, 0.228], ["Ga", 0.1667, 0.3333, 0.228], ["Ga", 0.3333, 0.6667, 0.228], ["Ga", 0.3333, 0.1667, 0.228], ["Ga", 0.5, 0.5, 0.228], ["Ga", 0.6667, 0.8333, 0.228], ["Ga", 0.5, 0.0, 0.228], ["Ga", 0.6667, 0.3333, 0.228], ["Ga", 0.8333, 0.6667, 0.228], ["Ga", 0.8333, 0.1667, 0.228], ["N", 0.1667, 0.6667, 0.242], ["N", 0.3333, 1.0, 0.242], ["N", 0.1667, 0.1667, 0.242], ["N", 0.3333, 0.5, 0.242], ["N", 0.5, 0.8333, 0.242], ["N", 0.5, 0.3333, 0.242], ["N", 0.6667, 0.6667, 0.242], ["N", 0.8333, 1.0, 0.242], ["N", 0.6667, 0.1667, 0.242], ["N", 0.8333, 0.5, 0.242], ["N", 0.0, 0.8333, 0.242], ["N", 1.0, 0.3333, 0.242], ["H", 0.3333, 1.0, 0.2644], ["H", 0.1667, 0.1667, 0.2644], ["H", 0.3333, 0.5, 0.2644], ["H", 0.5, 0.8333, 0.2644], ["H", 0.6667, 0.6667, 0.2644], ["H", 0.6667, 0.1667, 0.2644], ["H", 0.8333, 0.5, 0.2644], ["H", 0.0, 0.8333, 0.2644], ["H", 1.0, 0.3333, 0.2644], ["Tb", 0.6841, 0.3209, 0.8073], ["Tb", 0.8986, 0.7099, 0.867], ["O", 0.8054, 0.187, 0.6551], ["O", 0.172, 0.8235, 0.6527], ["Tb", 0.6064, 0.6562, 0.9131], ["O", 0.6466, 0.3058, 0.6516], ["O", 0.2631, 0.1594, 0.7915], ["O", 0.9542, 0.2679, 0.8762], ["Tb", 0.5598, 0.9247, 0.9324], ["Tb", 0.5275, 0.8668, 0.6888], ["Tb", 0.558, 0.3784, 0.8714], ["O", 0.0642, 0.7607, 0.7858], ["Tb", 0.6279, 0.1182, 0.7454], ["Si", 0.6344, 0.0899, 0.8658], ["Tb", 0.2363, 0.83, 0.7443], ["O", 0.4536, 0.8958, 0.7332], ["O", 0.7347, 0.9568, 0.7052], ["O", 0.8983, 0.5064, 0.8725], ["Tb", 0.8311, 0.8919, 0.7409], ["O", 0.9716, 0.0189, 0.775], ["O", 0.374, 0.3456, 0.72], ["O", 0.3702, 0.7103, 0.9594], ["O", 0.2276, 0.4267, 0.8448], ["O", 0.1566, 0.8714, 0.8363], ["Tb", 0.8873, 0.5746, 0.6983], ["O", 0.6582, 0.6076, 0.8661], ["O", 0.1421, 0.5182, 0.8959], ["O", 0.0642, 0.1157, 0.849], ["O", 0.0213, 0.5407, 0.6573], ["O", 0.3813, 0.9947, 0.9175], ["O", 0.0857, 0.8512, 0.8957], ["O", 0.1844, 0.6554, 0.8301], ["Tb", 0.2968, 0.4653, 0.6909], ["O", 0.1454, 0.3255, 0.6579], ["O", 0.6916, 0.0864, 0.8985], ["O", 0.8492, 0.1902, 0.7483], ["O", 0.8922, 0.769, 0.7078], ["O", 0.0093, 0.0226, 0.9642], ["O", 0.0285, 0.4878, 0.9549], ["Tb", 0.5284, 0.9063, 0.8138], ["O", 0.9189, 0.5508, 0.7503], ["Tb", 0.8605, 0.1296, 0.7933], ["Si", 0.8972, 0.6332, 0.7777], ["Tb", 0.0199, 0.4382, 0.8435], ["O", 0.1068, 0.3476, 0.7164], ["O", 0.5012, 0.7678, 0.9], ["O", 0.0211, 0.0524, 0.7158], ["Tb", 0.5758, 0.4626, 0.7479], ["O", 0.646, 0.2388, 0.8574], ["O", 0.3411, 0.1512, 0.9604], ["Tb", 0.9841, 0.8491, 0.935], ["Tb", 0.0723, 0.9941, 0.8133], ["O", 0.8364, 0.5609, 0.8093], ["O", 0.8287, 0.6448, 0.6552], ["Tb", 0.4513, 0.7011, 0.7564], ["O", 0.1374, 0.7065, 0.7016], ["O", 0.47, 0.9687, 0.8585], ["O", 0.2441, 0.0164, 0.7245], ["Tb", 0.4744, 0.2862, 0.685], ["Tb", 0.2387, 0.5228, 0.9365], ["Si", 0.0079, 0.1553, 0.9484], ["Tb", 0.6816, 0.6801, 0.6806], ["O", 0.3256, 0.8651, 0.793], ["O", 0.4906, 0.7021, 0.8288], ["O", 0.303, 0.1349, 0.6577], ["O", 0.1901, 0.878, 0.9607], ["O", 0.9061, 0.3457, 0.8033], ["O", 0.9789, 0.0109, 0.6567], ["Tb", 0.186, 0.2873, 0.882], ["O", 0.2322, 0.6245, 0.7538], ["O", 0.69, 0.4849, 0.9139], ["O", 0.6704, 0.8326, 0.9564], ["O", 0.6103, 0.7918, 0.6529], ["O", 0.4721, 0.5342, 0.7786], ["O", 0.4803, 0.4731, 0.6594], ["Tb", 0.9546, 0.1634, 0.6881], ["O", 0.6964, 0.356, 0.9615], ["O", 0.4995, 0.6623, 0.7116], ["O", 0.3029, 0.6731, 0.66], ["O", 0.1482, 0.3026, 0.9592], ["Si", 0.6571, 0.1741, 0.6644], ["O", 0.8597, 0.8425, 0.8357], ["Tb", 0.348, 0.6355, 0.8663], ["O", 0.5574, 0.5064, 0.9591], ["Si", 0.1624, 0.6847, 0.6675], ["O", 0.0204, 0.1256, 0.9144], ["O", 0.5433, 0.4076, 0.8237], ["O", 0.869, 0.1618, 0.9584], ["Si", 0.3437, 0.0123, 0.9505], ["O", 0.7851, 0.6825, 0.7677], ["Tb", 0.1805, 0.1805, 0.7478], ["Tb", 0.9079, 0.3868, 0.9087], ["O", 0.1311, 0.3117, 0.7808], ["O", 0.7225, 0.043, 0.8432], ["Tb", 0.3194, 0.3652, 0.8085], ["O", 0.6638, 0.487, 0.7043], ["O", 0.6236, 0.1797, 0.6984], ["O", 0.378, 0.4855, 0.901], ["O", 0.5308, 0.0213, 0.6531], ["Si", 0.6912, 0.4888, 0.9489], ["Tb", 0.0427, 0.417, 0.7564], ["Tb", 0.8691, 0.0162, 0.8736], ["O", 0.6561, 0.8729, 0.7775], ["Si", 0.1843, 0.7799, 0.8122], ["O", 0.8309, 0.642, 0.9594], ["Tb", 0.656, 0.6562, 0.8171], ["Tb", 0.1055, 0.9517, 0.6859], ["O", 0.611, 0.3013, 0.7615], ["Tb", 0.2877, 0.9956, 0.8755], ["O", 0.4773, 0.0115, 0.9664], ["O", 0.8286, 0.8218, 0.9021], ["O", 0.339, 0.2121, 0.8746], ["O", 0.643, 0.1116, 0.7934]]}, "definitions": "The barrier for holes is the channel's valence edge less the insulator's, and that for electrons is the insulator's conduction edge less the channel's. By our own rule, the glass's valence edge passes over one filled level for every 20 anions, which in oxides usually puts it 0.2 to 0.7 eV under the highest, and with nitrogen can put it further. Its conduction edge passes over up to as many empty levels that are spread over fewer than ten atoms.", "run_times": ["r²SCAN and HSE06 on the channel's crystal in our DFT code (4 atoms): 11 s on 16 vCPUs (Intel Xeon).", "melt, quench and vibrations of the glass with PET-MAD, 6 runs (104 atoms): 1,886 to 2,023 s each on 4 vCPUs (AMD EPYC).", "r²SCAN relaxation of the glass in our DFT code, 6 runs (104 atoms): 145 to 637 s each on 16 vCPUs (AMD EPYC, Intel Xeon).", "levels of the glass in our DFT code, once with HSE06 and twice with dielectric-dependent PBE0, 6 runs (104 atoms): 287 to 531 s each on 16 vCPUs (Intel Xeon).", "melt and quench of the insulator on the channel with PET-MAD, 10 runs (281 atoms): 754 to 1,422 s each on 16 vCPUs (AMD EPYC, Intel Xeon).", "r²SCAN relaxation of the stack in our DFT code, 10 runs (371 atoms): 387 to 1,198 s each on 16 vCPUs (Intel Xeon)."]}